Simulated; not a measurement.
{"formula": "SrPd12B6", "space_group": "R-3m", "property": "optical response and colour of a metal", "method": {"name": "r²SCAN", "program": "dft", "known_error": "In our tests on 21 metals, its reflectance near 633 nm missed the measured one by 4 percentage points in the median, but by 19 to 28 in copper, TiN and AuAl₂, and in an earlier test by 38 in VN."}, "notes": ["The spectrum is that of independent particles, without local fields or spin–orbit coupling. The free electrons' damping isn't calculated, but taken as 0.1 eV. The transitions between bands are smeared by 0.1 eV, and their lifetimes, which would smooth peaks and dips, are left out.", "A reflectance is a flat surface's at normal incidence, and the colour is that of its mirror reflection in daylight. They and ε are means over polarisations. The film is free-standing and has that mean ε, and the sunlight is AM1.5G. The sphere is far smaller than the wavelength, and a value for a range is a mean over photon energy.", "The lowest plasmon is taken as the first energy at which ε₁ rises through zero with an ε₂ under 2, or under 5 if that zero is sharp."], "structure": {"cell": {"a": 10.519, "c": 8.08}, "sites": [["Sr", "3a", 0, 0, 0], ["Pd", "18g", 0.3703, 0, 0.5], ["Pd", "18h", 0.0905, 0.9095, 0.3669], ["B", "18h", 0.1369, 0.8631, 0.6312]], "relaxed_in": "r²SCAN", "starting_structure": "a guess, made by putting other elements into another crystal's structure, and relaxing or resizing it with learned potentials"}, "values": {"unscreened_plasma_energy_of_free_electrons_eV": 3.46, "polarisation_of_plasmon_and_onset": "none, as they are those of the mean ε", "lowest_plasmon_eV": null, "interband_onset_eV": null, "reflectance_percent": {"450 nm": 49, "550 nm": 52, "633 nm": 53, "650 nm": 53}, "permittivity_at_633_nm": {"ε1": -3.0, "ε2": 16}, "interband_ε2": {"0.5 eV": 86, "0.75 eV": 36, "1 eV": 39, "1.25 eV": 30, "1.5 eV": 23, "2 eV": 16, "3 eV": 11, "5 eV": 6.2}, "plasmonic_quality_−ε1/ε2_at_633_nm": 0.19, "colour_CIELAB": {"L*": 77, "a*": -1, "b*": 2, "C*": 3}, "sunlight_absorbed_by_an_opaque_piece_percent": 41, "daylight_through_a_10_nm_film_percent": 28, "width_of_hyperbolic_range_eV": 0.0, "absorption_of_a_small_sphere_in_water_um2_per_um3": {"400 to 700 nm": 19, "700 to 1350 nm": 5.5}, "mean_interband_ε2_from_800_to_2500_nm": 38}, "ground_state": {"method": "r²SCAN", "program": "dft", "energy_above_hull_meV_per_atom": 81, "magnetic_order": "none"}, "notes_on_the_results": {"notes": ["The free electrons' plasma energy is 3.46 eV (3.5 across c and 3.4 along c). The mean ε₁ first rises through zero at 4.72 eV, but with an ε₂ of 6.4 that is too damped to count as a plasmon. The mean ε has no plasmon up to 24 eV.", "The mean ε₂ of the transitions between bands is already over 1 at 0.3 eV, the lowest energy that is looked at, so no onset is given.", "At 633 nm, by axis, ε is 0.37 + 13i across c and −9.8 + 23i along c. Depending on the polarisation, it reflects 46% across c and 65% along c, a contrast of 19 points.", "The absorption of a small sphere of it in water has no strong, clear peak between 0.5 and 5 eV, but rises to 62 μm² per μm³ by 5 eV. The sphere's plasmon needs ε₁ near −3.5 and a small ε₂.", "From 3.90 eV to 4.95 eV, ε₁ is negative for one polarisation and positive for another, and that is the widest of several such stretches. But to count as hyperbolic it has to be larger in size than ε₂ in both, and no such range is 0.05 eV wide. Within that stretch it comes nearest at 4.19 eV, where ε is −1.1 + 7.2i across c and 1.1 + 7.1i along c."]}, "run_times": {"this_property": ["r²SCAN single point with independent-particle optics (19 atoms, 208 k-points, 270 bands, k·p interpolation between the k-points): 5.5 min on 4 vCPUs (Intel Xeon)."]}}